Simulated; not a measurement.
{"formula": "Zr2MoGe6", "space_group": "C222", "property": "electric field gradients and quadrupole couplings", "method": {"name": "r²SCAN", "program": "dft", "known_error": "In our tests on 74 crystals, 83 quadrupole couplings of various elements lay typically 10% from the measured ones, and within 25% four times in five, though small ones can be far off."}, "notes": ["The gradients are for atoms at rest. Vzz is the tensor's principal value of largest size. A coupling is the size of eQVzz/h, for the isotope's tabulated quadrupole moment Q (Stone, IAEA, INDC(NDS)-0833, 2021). A site's number counts its element's sites in the structure's order."], "caution": "Some of these results are doubtful; see the notes after them.", "values": {"sites": {"Zr": {"Vzz_1e21_V_per_m2": 3.11, "asymmetry": 0.14, "isotope": "91Zr", "quadrupole_coupling_size_MHz": 13.3, "highest_NQR_line_MHz": 3.96}, "Mo": {"Vzz_1e21_V_per_m2": -3.59, "asymmetry": 0.35, "isotope": "95Mo", "quadrupole_coupling_size_MHz": 1.91, "highest_NQR_line_MHz": 0.56}, "Ge1": {"Vzz_1e21_V_per_m2": -12.6, "asymmetry": 0.21, "Vzz_axis": "at 56° to its shortest bond (to Ge)", "isotope": "73Ge", "quadrupole_coupling_size_MHz": 59.9, "highest_NQR_line_MHz": 9.95}, "Ge2": {"Vzz_1e21_V_per_m2": -8.09, "asymmetry": 0.81, "Vzz_axis": "at 77° to its shortest bond (to Ge)", "isotope": "73Ge", "quadrupole_coupling_size_MHz": 38.3, "highest_NQR_line_MHz": 6.04}}}, "structure": {"cell": {"a": 5.036, "b": 8.809, "c": 6.894}, "sites": [["Zr", "4k", 0.25, 0.25, 0.6641], ["Mo", "2a", 0, 0, 0], ["Ge", "4g", 0, 0.3325, 0], ["Ge", "8l", 0.2424, 0.4207, 0.3233]], "relaxed_in": "r²SCAN", "starting_structure": "a calculated one from the Alexandria database"}, "ground_state": {"method": "r²SCAN", "program": "dft", "energy_above_hull_meV_per_atom": 102, "magnetic_order": "none"}, "notes_on_the_results": {"notes": ["By Löwdin's projections, Ge1's p orbital along the axis of Vzz holds 1.00 electrons, and the two across it 0.85 each on average; Ge2's p orbital along the axis of Vzz holds 0.99 electrons, and the two across it 0.86 each on average. These counts move charge from anions to cations, so they compare only between sites with like neighbours, and to about 0.03 electron. In our tests an imbalance of under 0.2 electron followed the gradient poorly.", "At Zr and Mo, a coarser mesh of k-points may change the gradient by up to a quarter, or by 0.04 × 10²¹ V/m² where it is small.", "Where the asymmetry is near 1, Vzz's sign and axis say little."]}, "run_times": {"this_property": ["r²SCAN single point with electric field gradients, 2 runs (9 atoms): 31 s (1,521 k-points) and 46 s (2,592 k-points) on 16 vCPUs (Intel Xeon).", "r²SCAN single point (9 atoms, 600 k-points): 72 s on 4 vCPUs (Intel Xeon).", "Together these used 25 vCPU-minutes."]}}